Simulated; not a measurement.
{"formula": "Y", "space_group": "P6_3/mmc", "property": "plasma frequency and Fermi velocity", "method": {"name": "r²SCAN", "program": "The DFT code and BoltzTraP2 26.3.1", "known_error": "In our tests on 28 metals, its plasma frequencies missed the measured ones by 13% in the median and were mostly too high, most of all in the magnets Fe and FeSn, at 1.7 and 2.6 times the measured."}, "notes": ["BoltzTraP2 interpolated the bands from 1524 irreducible k-points. The sums over the Fermi surface are at 300 K, without spin–orbit coupling. The plasma frequency is Drude's, unscreened. All electrons are taken to have one mean free path λ, which isn't calculated. Correlations that make electrons heavier are left out.", "These are the figures of the magnetic order that is given, and can change much with that order.", "The remaining notes are on the crystal's structure and ground state.", "r²SCAN can give a metal moments that are too large, or that the real one lacks, and can choose the wrong order."], "caution": "The crystal's structure or ground state is in some doubt; see the notes after the results.", "values": {"plasma_frequency_eV": 3.07, "rms_fermi_velocity_1e5_m_per_s": 3.75, "resistivity_times_mean_free_path_1e-16_ohm_m2": 20.5, "lowest_plasma_frequency_eV": 2.74, "highest_plasma_frequency_eV": 3.63, "resistivity_times_mean_free_path_along_best_axis_1e-16_ohm_m2": 15.2, "resistivity_times_mean_free_path_along_worst_axis_1e-16_ohm_m2": 24.7, "spin_polarisation_of_current_percent": 10}, "structure": {"cell": {"a": 3.641, "c": 5.879}, "sites": [["Y", "2c", "1/3", "2/3", 0.25]], "relaxed_in": "r²SCAN", "starting_structure": "a measured one from the Crystallography Open Database"}, "ground_state": {"method": "r²SCAN", "program": "dft", "energy_above_hull_meV_per_atom": 0, "magnetic_order": "ferromagnetic"}, "notes_on_the_results": {"notes": ["The plasma frequency is 2.74 eV in the ab plane and 3.63 along c, with a root mean square of 3.07.", "The resistivity times λ is 24.7 × 10⁻¹⁶ Ω m² in the ab plane and 15.2 along c, with a harmonic mean of 20.5.", "The mean plasma frequency is 2.28 eV for the majority spin and 2.05 eV for the minority spin, which add in squares. In these sums the two spins have 0.40 and 0.46 states per eV and atom, with root-mean-square velocities of 4.08 and 3.43 × 10⁵ m/s. With one relaxation time, the current's spin polarisation is 10%, in favour of the majority spin.", "The remaining notes are on the crystal's structure and ground state.", "Learned potentials relaxed some other structures of this formula and put them higher, and DFT didn't calculate them, so one may still be lower."]}, "run_times": {"this_property": ["r²SCAN single point with band energies, 6 runs (2 atoms, 3,888 k-points, spin-polarised): from 19 s (bands at 105 k-points) to 43 s (bands at 585 k-points) on 4 vCPUs, summing to 3.1 min.", "r²SCAN single point with band energies (2 atoms, 3,888 k-points, bands at 1,524 k-points, spin-polarised): 10 s on 16 vCPUs (AMD EPYC).", "BoltzTraP2, band interpolation and Boltzmann transport, 4 runs (2 atoms, 7 bands): from 5 s (105 irreducible k-points) to 20 s (1,524 irreducible k-points) on 4 vCPUs (Intel Xeon), summing to 38 s.", "Together these used 18 vCPU-minutes."]}}